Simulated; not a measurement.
{"formula": "K3Ac2BiO6", "space_group": "C2/m", "property": "electric field gradients and quadrupole couplings", "method": {"name": "r²SCAN", "program": "dft", "known_error": "In our tests on 74 crystals, 83 quadrupole couplings of various elements lay typically 10% from the measured ones, and within 25% four times in five, though small ones can be far off."}, "notes": ["The gradients are for atoms at rest. Vzz is the tensor's principal value of largest size. A coupling is the size of eQVzz/h, for the isotope's tabulated quadrupole moment Q (Stone, IAEA, INDC(NDS)-0833, 2021, and for Bi arXiv:2503.19488). A site's number counts its element's sites in the structure's order. The gradients are calculated with harder PAW data than usual, which can change the gradients at elements other than Bi by about a tenth.", "Spin–orbit coupling is left out, which can move the gradients at and beside Bi. In our tests it moved some heavy elements' by next to nothing, and Bi's in Bi₂Se₃ by over half.", "The remaining notes are on the crystal's structure and ground state.", "With spin–orbit coupling a gap in r²SCAN is usually too narrow, so it needn't be nearer the real one than the gap without."], "values": {"sites": {"K1": {"Vzz_1e21_V_per_m2": -2.16, "asymmetry": 0.19, "isotope": "39K", "quadrupole_coupling_size_MHz": 3.16, "highest_NQR_line_MHz": 1.59}, "K2": {"Vzz_1e21_V_per_m2": -1.98, "asymmetry": 0.08, "isotope": "39K", "quadrupole_coupling_size_MHz": 2.89, "highest_NQR_line_MHz": 1.45}, "Bi": {"Vzz_1e21_V_per_m2": -0.52, "asymmetry": 0.7, "Vzz_axis": "along b", "isotope": "209Bi", "quadrupole_coupling_size_MHz": 5.32, "highest_NQR_line_MHz": 0.85}, "Ac": {"Vzz_1e21_V_per_m2": 42.2, "asymmetry": 0.03}, "O1": {"Vzz_1e21_V_per_m2": 4.81, "asymmetry": 0.19, "isotope": "17O", "quadrupole_coupling_size_MHz": 2.98, "highest_NQR_line_MHz": 0.887}, "O2": {"Vzz_1e21_V_per_m2": 4.88, "asymmetry": 0.23, "isotope": "17O", "quadrupole_coupling_size_MHz": 3.02, "highest_NQR_line_MHz": 0.898}}}, "structure": {"cell": {"a": 6.506, "b": 11.276, "c": 6.623, "beta": 108.91}, "sites": [["K", "2a", 0, 0, 0], ["K", "4g", 0, 0.3417, 0], ["Bi", "2d", 0, 0.5, 0.5], ["Ac", "4h", 0, 0.1672, 0.5], ["O", "4i", 0.241, 0, 0.6991], ["O", "8j", 0.2284, 0.338, 0.7004]], "relaxed_in": "r²SCAN", "starting_structure": "a calculated one from the Alexandria database"}, "ground_state": {"method": "r²SCAN", "program": "dft", "energy_above_hull_meV_per_atom": 63, "magnetic_order": "none"}, "notes_on_the_results": {"notes": ["By Löwdin's projections, Bi's p orbital along the axis of Vzz holds 0.55 electrons, and the two across it 0.57 each on average. These counts move charge from anions to cations, so they compare only between sites with like neighbours, and to about 0.03 electron. In our tests an imbalance of under 0.2 electron followed the gradient poorly.", "The remaining notes are on the crystal's structure and ground state.", "Without spin–orbit coupling, a wide gap in r²SCAN of an oxide of Bi is typically within about 10% of the measured edge of absorption."]}, "run_times": {"this_property": ["r²SCAN single point with electric field gradients (12 atoms, 192 k-points, 800 eV cutoff): 92 s on 4 vCPUs (Intel Xeon).", "r²SCAN single point (12 atoms, 192 k-points): 63 s on 4 vCPUs (Intel Xeon).", "Together these used 10 vCPU-minutes."]}}